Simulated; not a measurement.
{"formula": "CaFe2O4", "space_group": "I4_1/amd", "property": "refractive index and optical absorption", "method": {"name": "r²SCAN+U by independent particles, moved to HSE06's gap, without excitons, local fields, phonons or spin–orbit coupling", "program": "dft", "known_error": "We have no test on magnets, and in our tests on 54 other crystals with direct gaps over 1.2 eV, it missed the refractive index measured below the gap by 3% on average."}, "notes": ["In a magnet one shift for all transitions is crude, and those within an ion's own shell, which colour many such crystals, are missing. Its magnetic order, with its orbitals, has less symmetry than the given structure, and so adds to any difference between polarisations. Domains, or warmth, would average that part out.", "The onsets share the error of HSE06's gap. In our tests on 44 magnetic insulators of 3d metals, HSE06 missed the measured gap, mostly an edge of absorption, by 0.7 eV on average, and was usually too wide.", "The remaining notes are on the crystal's structure and ground state.", "In our tests on oxides, the gap in r²SCAN with a U missed measured ones by 0.5 eV on average, and was about as often too wide as too narrow.", "r²SCAN+U can choose the wrong magnetic order, or give one to a crystal that really has none."], "caution": "The crystal's structure or ground state is in some doubt; see the notes after the results.", "structure": {"origin_choice": 2, "cell": {"a": 6.252, "c": 8.735}, "sites": [["Ca", "4a", 0, 0.75, 0.125], ["Fe", "8d", 0, 0, 0.5], ["O", "16h", 0, 0.0373, 0.2667]], "relaxed_in": "r²SCAN+U (U = 2.5 eV on Fe)", "starting_structure": "a calculated one from the Materials Project"}, "values": {"refractive_index_at_long_wavelengths": 2.07, "electronic_permittivity": 4.3, "refractive_index_at_589_nm": 2.16, "birefringence_at_long_wavelengths": 0.005, "birefringence_at_589_nm": 0.004, "abbe_number": 15, "onset_of_direct_absorption_at_1_per_μm_eV": 3.48, "onset_above_band_gap_eV": 0.05, "onset_of_direct_absorption_at_10_per_μm_eV": 3.59, "direct_absorption_at_589_nm_per_μm": 0, "efficiency_of_an_ideal_solar_cell_0.5_μm_thick_by_direct_absorption_percent": 1.4}, "ground_state": {"method": "r²SCAN+U", "program": "dft", "energy_above_hull_meV_per_atom": 84, "magnetic_order": "antiferromagnetic"}, "notes_on_the_results": {"notes": ["Every transition is moved up by 0.99 eV, which makes the least direct gap 3.44 eV, as in HSE06. That is also its band gap.", "The transition across r²SCAN+U's least direct gap is weak: its Kane energy 2|p|²/m is 0.06 eV, as a mean over polarisations (0.00 across c and 0.17 along c). The first transition at that point whose mean Kane energy is 1 eV or more lies 1.95 eV higher.", "The polarisations' onsets lie close together: their spread, from where one reaches 1 per μm to where all do, is 0.05 eV.", "Up to 10 eV, the mean ε₂, smoothed by 0.1 eV, has 5 peaks, of which the lowest in energy and the most prominent are 3.1 at 4.1 eV, 4.0 at 5.0 eV, 8.1 at 5.9 eV and 4.7 at 7.0 eV.", "The remaining notes are on the crystal's structure and ground state.", "The crystal's relaxation began in space group P-1 with 14 atoms in the primitive cell, and ended within 0.03 Å of the higher symmetry of space group I4_1/amd.", "The crystal lies 84 meV per atom above another structure of this formula, one from the Materials Project in space group Pnma."]}, "run_times": {"this_property": ["HSE06 single point with band energies (28 atoms, 24 k-points, bands at 6 k-points, spin-polarised): 1.7 min on 16 vCPUs (Intel Xeon).", "r²SCAN+U single point with independent-particle optics (28 atoms, 108 k-points, 269 bands, k·p interpolation between the k-points, spin-polarised): 5.5 min on 16 vCPUs (Intel Xeon).", "r²SCAN+U single point with independent-particle optics (28 atoms, 108 k-points, 1 k-point for the optics, 99 empty bands, spin-polarised): 1.9 min on 16 vCPUs (Intel Xeon).", "Together these used 2.5 vCPU-hours."]}}